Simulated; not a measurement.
{"formula": "LaPtSb", "space_group": "P6_3/mmc", "property": "orbital make-up of the electronic states", "method": {"name": "r²SCAN+rVV10, with Löwdin's projections of the states", "program": "our DFT code", "known_error": "In our tests on 61 crystals, our DFT code and VASP agreed within 0.05 eV on a centre and 1 point on a share nine times in ten, but another choice of orbitals often changes a share by 10 to 60% of itself, and typically moves a centre by 0.1 eV, or by 0.3 for an early metal's d and 0.7 for a metal's p."}, "notes": ["Our DFT code projects the states on free atoms' orbitals, made orthogonal by Löwdin's method, and our own script averages over energy, so counts and shares are approximate.", "A shell's centre is the mean energy of the middle 80% of its filled states, over all its element's atoms, and its marks are the means around their 10% and 90% points. Its count includes its share of the bonds, so a formally empty shell has one too.", "Energies are from the Fermi level, and states are counted down to −12 eV, or −17 for La 5d, Sb 5s and Sb 5p. A shell may have gaps between its marks, so its centre is a mean and needn't be a level. Weight in a distant band can pull a mark far out, and the centre too.", "Densities of states are of both spins, and are converged to about 5%, except beside narrow peaks and in dips. Those at the Fermi level are averaged over about 0.1 eV, so beside a steep edge they take in its tail.", "The rest of the states lies in shells that aren't named, such as most elements' outer s, or in no orbital, as between the atoms. Most metals' empty p shells aren't projected on, so their neighbours' counts and shares take in part of that weight.", "The d shell of La is wide enough to take in part of the neighbours' states, so its weight in the filled states and at the Fermi level can be too high.", "The f shell of La is empty in the free atom, so its count is mixed in from other states, and its weight in the filled states and at the Fermi level depends much on the projection.", "These states are calculated without spin–orbit coupling, which would split Pt 5d and Sb 5p."], "structure": {"cell": {"a": 4.573, "c": 16.656}, "sites": [["La", "2a", 0, 0, 0], ["La", "2b", 0, 0, 0.25], ["Pt", "4f", "1/3", "2/3", 0.1324], ["Sb", "4f", "1/3", "2/3", 0.6202]], "relaxed_in": "r²SCAN+rVV10", "starting_structure": "a calculated one from the Alexandria database"}, "values": {"filled_shells": {"La 5d": {"electrons_per_atom": 2.0, "centre_eV": -2.97, "lower_mark_eV": null, "upper_mark_eV": -0.8}, "La 4f": {"electrons_per_atom": 0.2, "centre_eV": -2.05, "lower_mark_eV": -4.8, "upper_mark_eV": -0.6}, "Pt 5d": {"electrons_per_atom": 9.1, "centre_eV": -3.46, "lower_mark_eV": -4.9, "upper_mark_eV": -1.8}, "Sb 5s": {"electrons_per_atom": 1.5, "centre_eV": -10.13, "lower_mark_eV": -10.6, "upper_mark_eV": -5.9}, "Sb 5p": {"electrons_per_atom": 3.6, "centre_eV": -3.3, "lower_mark_eV": -5.7, "upper_mark_eV": -1.0}}, "states_at_the_fermi_level_per_eV_per_atom": 0.24, "mean_states_per_eV_per_atom_in_ranges_from_the_fermi_level": {"−1.5 to 0 eV": 0.55, "−0.3 to 0 eV": 0.11, "0 to 0.3 eV": 0.42, "0 to 1.5 eV": 0.48}, "shares_at_the_fermi_level_percent": {"La 5d": 55, "Sb 5p": 12, "Pt 5d": 7, "La 4f": 5, "Sb 5s": 1, "the rest": 20}, "states_at_the_fermi_level_per_eV_per_atom_of_its_element": {"La 5d": 0.4, "La 4f": 0.034, "Pt 5d": 0.049, "Sb 5s": 0.006, "Sb 5p": 0.088}}, "ground_state": {"method": "r²SCAN+rVV10", "program": "our DFT code", "energy_above_hull_meV_per_atom": 0, "magnetic_order": "none"}, "notes_on_the_results": {"notes": ["Part of La 5d lies far down, among the s bands, which pull its lower mark down to −7.7 eV, so that isn't given as a value.", "Within 1.5 eV of the Fermi level the density of states, per eV and atom and averaged over about 0.1 eV, is highest (1.07) at −1.30 eV. It stays above half of that from −1.63 to −0.73 eV, which reaches beyond those 1.5 eV. Within 1.5 eV of the Fermi level it is lowest (0.088) at −0.20 eV."]}, "run_times": {"this_property": ["Our DFT code, r²SCAN+rVV10 single point with density of states (12 atoms, 243 k-points, 1,156-point k-mesh for the density of states): 37 s on 16 vCPUs (Intel Xeon)."]}}